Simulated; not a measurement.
{"formula": "Pd3Pb2Se2", "space_group": "R-3m", "property": "relaxed structure and formation energy", "method": {"name": "r²SCAN", "program": "dft", "known_error": "On compounds other than oxides and halides in our tests, it missed measured formation enthalpies by 0.06 eV per atom and volumes by 1.6% on average. Its competing phases and elements may have used any of our builds. Put on one zero, their energies agreed within 0.13 meV per atom in nine of ten, but about one magnetic run in fifty ended in another state."}, "notes": ["A learned potential took the relaxation's first steps, and DFT finished it. No distortion of lower symmetry was looked for, except any that an order of spins or orbitals brings, so the crystal may be unstable against one.", "The hull is built from a list of measured and predicted phases of these elements, in the same method. Most of those were relaxed by a learned potential and then loosely by DFT, which in a few left the potential's cell as it was.", "In our tests the cohesive energies of 22 transition metals missed by 0.4 eV per atom on average, and a compound carries its elements' errors in proportion.", "Without spin–orbit coupling, which lowers free atoms of Tl, Pb, Bi and Po, the cohesive energy is too high.", "The states at the Fermi level are averaged over about 0.1 eV.", "A label such as Pb1 counts that element's sites, in the structure's order.", "The formation energy is relative to fcc Pd (ferromagnetic in r²SCAN, unlike the real metal; the moments lower that metal by about 10 meV per Pd atom), fcc Pb and trigonal Se.", "A real form can lie above another if it is made at high pressure or temperature. DFT can also misrank two forms, as r²SCAN puts rutile above anatase, and hcp Co above bcc."], "structure": {"cell": {"a": 6.002, "c": 14.629}, "sites": [["Pd", "9d", 0.5, 0, 0.5], ["Pb", "3a", 0, 0, 0], ["Pb", "3b", 0, 0, 0.5], ["Se", "6c", 0, 0, 0.2863]], "relaxed_in": "r²SCAN", "before_relaxation": {"source": "a calculated one from the Materials Project", "space_group": "R-3m", "cell": {"a": 6.012, "c": 14.657}, "sites": [["Pd", "9d", 0.5, 0, 0.5], ["Pb", "3a", 0, 0, 0], ["Pb", "3b", 0, 0, 0.5], ["Se", "6c", 0, 0, 0.2859]]}}, "values": {"formation_energy_eV_per_atom": -0.46, "energy_above_hull_meV_per_atom": 6, "cohesive_energy_eV_per_atom": 3.74, "band_gap_eV": 0.0, "states_at_fermi_level_per_eV_per_atom": 0.38, "unenhanced_sommerfeld_coefficient_mJ_per_K2_per_mol_of_atoms": 0.89, "density_g_per_cm3": 9.73, "volume_Å3_per_atom": 21.73, "magnetic_order": "none", "formation_energy_with_spin_orbit_eV_per_atom": -0.415, "band_gap_with_spin_orbit_eV": 0.0, "states_at_fermi_level_with_spin_orbit_per_eV_per_atom": 0.43, "dimensions_of_bonding": 3, "is_polar": false, "nearest_neighbours_Å": {"Pd–Se": 2.46, "Pd–Pb": 2.99}, "neighbours": {"Pd": "2 Se at 2.46 Å (180° apart), 4 Pb (2 at 2.99 and 2 at 3.00 Å) and 4 Pd at 3.00 Å", "Pb1": "6 Pd at 2.99 Å and 6 Se at 3.53 Å [2 more Se at 4.19 Å]", "Pb2": "6 Pd at 3.00 Å and 2 Se at 3.13 Å", "Se": "3 Pd at 2.46 Å and 4 Pb (1 at 3.13 and 3 at 3.53 Å) [distorted SePd₃ trigonal pyramid]"}, "lowest_mixture_of_other_formulas": [{"formula": "Pd3Pb", "space_group": "Pm-3m", "share_of_atoms": 0.429, "formation_energy_eV_per_atom": -0.317, "structure_is_from": "the Materials Project"}, {"formula": "PbSe", "space_group": "Fm-3m", "share_of_atoms": 0.357, "formation_energy_eV_per_atom": -0.676, "structure_is_from": "the Materials Project"}, {"formula": "PdSe", "space_group": "P4_2/m", "share_of_atoms": 0.214, "formation_energy_eV_per_atom": -0.389, "structure_is_from": "the Materials Project"}], "energy_above_that_mixture_meV_per_atom": 1}, "measured": ["Measured on Pd3Pb2Se2 (phase not stated): density 9.89 g/cm³ (experimental density).", "Measured on Pd3Pb2Se2 (phase not stated): density 10.131 g/cm³ (X-ray density).", "Measured on Pd3Pb2Se2 (phase not stated): density 10.131 g/cm³ (calculated from X-ray cell)."], "notes_on_the_results": {"notes": ["The values with spin–orbit coupling rest on a further run, with no atom moved. All the others leave it out. In our tests on four compounds of Pb, formation energies lay 0.12 eV per atom below measured enthalpies on average without the coupling, and 0.03 below with it. The coupling's change in the states at the Fermi level is only rough, above all near a band's edge, since its tetrahedra aren't corrected for the bands' curvature. The states vary steeply with energy near the Fermi level, so their average can be far from the density at that level itself.", "Through its 6 Se, Pb1 shares edges with 6 Pb, and corners with 6 Pb (Pb–Se–Pb 79°). Through its 2 Se, Pb2 shares corners with 6 Pb (Pb–Se–Pb 79°). That count leaves out Pd.", "The crystal lies 6 meV per atom above another structure of this formula, one built by analogy with a form of Pd₃Pb₂Te₂, in space group Pmmn. That structure has a formation energy of −0.465 eV per atom and 22.0 Å³ per atom, and is listed with 14 atoms in its primitive cell. On its own mesh of k-points, that structure's gap is zero in r²SCAN.", "The relaxed crystal is itself among the listed phases, one from the Materials Project, and the Materials Project or the COD lists a sample in its space group.", "No lower state came from starting with parallel spins."]}, "run_times": {"relaxation_and_ground_state": ["r²SCAN single point, 5 runs (7 atoms): from 7 s (6×6×6 k-mesh, light settings) to 15 s (676 k-points) on 4 vCPUs (AMD EPYC), summing to 57 s.", "r²SCAN relaxation (7 atoms, 7×7×7 k-mesh, 4 steps): 8 s on 16 vCPUs (AMD EPYC).", "r²SCAN single point with band energies (7 atoms, 7×7×7 k-mesh, bands at 162 k-points): 43 s on 4 vCPUs (AMD EPYC).", "r²SCAN single point with density of states (7 atoms, 5×5×5 k-mesh, 10×10×10 k-mesh for the density of states): 15 s on 4 vCPUs (AMD EPYC).", "r²SCAN+SOC single point with density of states (7 atoms, 5×5×5 k-mesh, 10×10×10 k-mesh for the density of states): 15 s on 16 vCPUs (AMD EPYC).", "Together these used 14 vCPU-minutes."]}}